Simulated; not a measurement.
{"formula": "La2Zr2O7", "space_group": "C2/m", "property": "surface energy and band edges", "of": {"face": "(0 1 0)", "termination": "La, with 2 O at 0.29 Å beneath it as cut"}, "method": {"name": "r²SCAN on a slab, with HSE06 for the band edges that are marked so", "program": "dft", "known_error": "In our tests on ten faces, ionisation energies were on average 0.4 eV off in HSE06 and 0.8 in r²SCAN, and up to 1.1 and 1.7 too low (MgO), and seven faces' affinities 0.3 and 0.4 eV off on average, and up to 0.9 and 1.2; the surface energy is untested."}, "notes": ["The band edges are the crystal's own, and leave out the face's states in the gap.", "The cut breaks 10.0 La–O (2.35 Å) bonds per nm², for the two new faces together.", "The slab is bare and stoichiometric. A learned potential (PET-OMat) chose its cut and starting positions, from which r²SCAN relaxed it, with its middle held. A reconstruction may have been missed.", "The remaining notes are on the crystal's structure and ground state.", "The gap in r²SCAN is typically 20 to 30% too narrow, by our tests."], "caution": "Some of these results are doubtful; see the notes after them.", "values": {"surface_energy_J_per_m2": 1.06, "ionisation_energy_eV": 5.44, "electron_affinity_eV": 0.84, "ionisation_energy_hse06_eV": 6.15, "electron_affinity_hse06_eV": 0.51, "gap_at_face_eV": 4.14, "filled_surface_states_above_valence_top_eV": 0.28, "empty_surface_states_below_conduction_bottom_eV": 0.17, "tensile_surface_stress_averaged_over_directions_N_per_m": 0.6, "outer_atoms_move_out_from_slab_middle_A": {"La": -0.17}}, "structure": {"cell": {"a": 7.189, "b": 10.04, "c": 5.651, "beta": 100.51}, "sites": [["La", "4g", 0, 0.3072, 0], ["Zr", "4i", 0.2531, 0, 0.4023], ["O", "2c", 0, 0, 0.5], ["O", "4i", 0.4412, 0, 0.7195], ["O", "8j", 0.2327, 0.1642, 0.2057]], "relaxed_in": "r²SCAN", "starting_structure": "a calculated one from the Alexandria database", "slab": {"atoms": 44, "thickness_A": 20.1, "surface_cell": {"a": 5.65, "b": 7.19, "gamma": 79.5}}}, "ground_state": {"method": "r²SCAN", "program": "dft", "energy_above_hull_meV_per_atom": 156, "magnetic_order": "none"}, "notes_on_the_results": {"notes": ["The lowest of the face's empty states lies only 1.02 eV under the vacuum level, and so may reach well outside the face.", "The remaining notes are on the crystal's structure and ground state.", "The crystal lies 156 meV per atom above another structure of this formula, a measured one (COD 2002248) in space group Fd-3m."]}, "run_times": {"this_property": ["The learned potential PET-OMat, first guess at the structure, which DFT may not use (11 atoms): 9 s on 4 vCPUs (AMD EPYC).", "The learned potential PET-OMat, screening and relaxations of candidate slabs, 3 runs (at most 128 atoms): from 42 s (1 face) to 13 min (14 faces) on 16 vCPUs, summing to 16 min.", "r²SCAN relaxation in a fixed cell, 6 runs (cell with vacuum): from 14 s (33 atoms, 9 k-points, 5 steps) to 39 s (55 atoms, 6 k-points, 8 steps) on 16 vCPUs (AMD EPYC), summing to 2.2 min.", "r²SCAN single point, 6 runs (cell with vacuum): from 9 s (33 atoms, 12 k-points) to 30 s (55 atoms, 12 k-points) on 16 vCPUs (AMD EPYC), summing to 1.7 min.", "r²SCAN single point, 6 runs: from 10 s (11 atoms, 84 k-points) to 24 s (33 atoms, 4 k-points, cell with vacuum) on 4 vCPUs (AMD EPYC), summing to 96 s.", "r²SCAN single point with band energies, 3 runs (cell with vacuum): from 36 s (44 atoms, 12 k-points, bands at 29 k-points) to 74 s (55 atoms, 12 k-points, bands at 20 k-points) on 16 vCPUs (AMD EPYC), summing to 2.5 min.", "r²SCAN single point with band energies, 2 runs (11 atoms, bands at 1 k-point): 6 s (30 k-points) and 7 s (36 k-points) on 4 vCPUs (AMD EPYC).", "HSE06 single point with band energies (11 atoms, 30 k-points, bands at 3 k-points): 14 s on 16 vCPUs (AMD EPYC).", "HSE06 single point, 3 runs (cell with vacuum): from 23 s (22 atoms, 6 k-points) to 33 s (33 atoms, 6 k-points) on 16 vCPUs (AMD EPYC), summing to 88 s.", "Together these used 6.4 vCPU-hours.", "These runs were for 3 cuts of its faces together."]}}